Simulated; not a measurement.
{"formula": "Rb2ZrF6", "space_group": "P-3m1", "property": "the optical frequencies, with the atoms that move in each", "method": {"name": "lattice dynamics at Γ, starting from the crystal as relaxed in revTPSS", "program": "VASP 6.6.1", "run_in": "revTPSS", "as_run": ["VASP calculated the vibrations at Γ from displacements in revTPSS, for the relaxed crystal."], "in_general": "The harmonic frequencies at the zone centre of the primitive cell are calculated in the ground state's own method and magnetic order, for a metal or an insulator. They leave out the longitudinal shift, anharmonicity and the rest of the zone, so they can't show that a crystal is stable. Against 15 or more crystals' measurements, r²SCAN's and HSE06's highest frequency was typically 2 or 3% off, more if soft. Our DFT code gives the force constants, or VASP the forces on displaced atoms, from which our own scripts take them. The scripts impose the crystal's symmetry and the acoustic sum rule, and find the modes."}, "notes": ["VASP calculated the vibrations at Γ from displacements in revTPSS, for the relaxed crystal."], "caution": "Some of these results are doubtful; see the notes after them.", "structure": {"cell": {"a": 6.219, "c": 4.892}, "sites": [["Rb", "2d", "1/3", "2/3", 0.307], ["Zr", "1a", 0, 0, 0], ["F", "6i", 0.1572, 0.8428, 0.7732]], "relaxed_in": "revTPSS", "starting_structure": "a measured one from the Crystallography Open Database"}, "values": {"lowest_optical_vibration_at_Γ_in_cm⁻¹": 10, "highest_vibration_at_Γ_without_the_longitudinal_shift_in_cm⁻¹": 562}, "notes_on_the_results": {"notes": ["Optical vibrations at Γ in cm⁻¹, each with the element that has the largest share of its kinetic energy: 10 (100% F), 57 (100% Rb), 62 (54% Rb), 64 (×2, 99% F), 68 (×2, 53% Rb), 69 (×2, 99% Rb), 130 (×2, 99% F), 136 (100% F), 160 (65% F), 208 (×2, 66% F), 220 (×2, 99% F), 237 (100% F), 451 (×2, 100% F), 479 (75% F), 488 (×2, 69% F), 562 (100% F). In a polar crystal these are the transverse frequencies.", "The lowest frequency is too near zero to tell whether the crystal would distort, since for such a vibration a real one under 20 cm⁻¹ can't be told from an imaginary one.", "Each element's frequency in cm⁻¹, if one of its atoms moved in every primitive cell, all in step, with the other atoms held, as a root mean square over sites and directions: Rb 61, Zr 284 and F 290. The root mean square of all the frequencies at Γ, with the three acoustic ones as zero, is 257 cm⁻¹."], "on_the_method": {"caveats": ["The lowest frequency is too near zero to tell whether the crystal would distort, since for such a vibration a real one under 20 cm⁻¹ can't be told from an imaginary one."]}}, "run_times": {"this_calculation": ["VASP, revTPSS forces in one displaced cell for Γ phonons, 8 runs (9 atoms, 80 k-points): 5.7 to 11 min each on 4 vCPUs (AMD EPYC), summing to 58 min."]}}